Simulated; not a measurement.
{"formula": "AgZnPS4", "space_group": "Pna2_1", "property": "band gap under pressure", "method": {"name": "r²SCAN, from cells of slightly less and more volume with the shape and atoms relaxed, at 0 K", "program": "dft", "known_error": "In our tests of r²SCAN on nine mostly stiff crystals without moments, the gap's dE/d ln V was on average 1.0 eV from the measured one and its dE/dP 7 meV per GPa, though a soft crystal's error per GPa can be many times that."}, "notes": ["The remaining notes are on the crystal's structure and ground state.", "r²SCAN puts Cu's and Ag's filled d levels too high, so such a compound's gap is typically 0.6 to 1.1 eV too narrow, and can close."], "caution": "Some of these results are doubtful; see the notes after them.", "values": {"gap_slope_with_pressure_meV_per_GPa": -34.9, "gap_slope_with_log_volume_eV": 1.44, "least_direct_gap_slope_with_log_volume_eV": null, "hydrostatic_bulk_modulus_GPa": 41.1}, "structure": {"cell": {"a": 12.589, "b": 7.609, "c": 6.117}, "sites": [["Ag", "4a", 0.0731, 0.2195, 0], ["Zn", "4a", 0.1589, 0.4846, 0.4966], ["P", "4a", 0.0952, 0.7314, 0.9945], ["S", "4a", 0.0624, 0.2326, 0.4133], ["S", "4a", 0.113, 0.7482, 0.3295], ["S", "4a", 0.168, 0.9465, 0.8549], ["S", "4a", 0.1696, 0.5099, 0.881]], "relaxed_in": "r²SCAN", "starting_structure": "a measured one from the Crystallography Open Database"}, "ground_state": {"method": "r²SCAN", "program": "dft", "energy_above_hull_meV_per_atom": 0, "band_gap_eV": 2.64, "magnetic_order": "none"}, "notes_on_the_results": {"notes": ["With 2% less and more volume (steps of 0.02 in ln V), and the shape and atoms relaxed, the pressure changes by +0.86 and −0.78 GPa, which is a bulk modulus of 41.1 GPa. Each 1% of volume changes a by 0.39%, b by 0.32% and c by 0.30%.", "The r²SCAN gap changes by −29 meV when squeezed and by +28 meV when stretched, so dE/d ln V is 1.44 eV and dE/dP is −34.9 meV per GPa.", "The least direct gap changes by −30 meV when squeezed and by +3 meV when stretched. Those make no single slope. The squeezed side alone gives a dE/d ln V of 1.51 eV and the stretched side 0.15, and neither counts as a result."]}, "run_times": {"this_property": ["r²SCAN relaxation in a fixed cell, 6 runs (28 atoms, 90 k-points): from 54 s (4 steps) to 1.7 min (6 steps) on 16 vCPUs (AMD EPYC), summing to 7.3 min.", "r²SCAN single point with band energies, 3 runs (28 atoms, 18 k-points, bands at 36 k-points): 22 to 25 s each on 16 vCPUs (AMD EPYC), summing to 71 s.", "Together these used 2.3 vCPU-hours."]}}